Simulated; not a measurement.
{"formula": "Ca2Pd3Si5", "space_group": "Ibam", "property": "orbital make-up of the electronic states", "method": {"name": "r²SCAN, with Löwdin's projections of the states", "program": "our DFT code", "known_error": "In our tests on 61 crystals, our DFT code and VASP agreed within 0.05 eV on a centre and 1 point on a share nine times in ten, but another choice of orbitals often changes a share by 10 to 60% of itself, and typically moves a centre by 0.1 eV, or by 0.3 for an early metal's d and 0.7 for a metal's p."}, "notes": ["Our DFT code projects the states on free atoms' orbitals, made orthogonal by Löwdin's method, and our own script averages over energy, so counts and shares are approximate.", "A shell's centre is the mean energy of the middle 80% of its filled states, over all its element's atoms, and its marks are the means around their 10% and 90% points. Its count includes its share of the bonds, so a formally empty shell has one too.", "Energies are from the Fermi level, and states are counted down to −12 eV, or −17 for Si 3p. A shell may have gaps between its marks, so its centre is a mean and needn't be a level. Weight in a distant band can pull a mark far out, and the centre too.", "Densities of states are of both spins, and are converged to about 5%, except beside narrow peaks and in dips. Those at the Fermi level are averaged over about 0.1 eV, so beside a steep edge they take in its tail.", "The rest of the states lies in shells that aren't named, such as most elements' outer s, or in no orbital, as between the atoms. Most metals' empty p shells aren't projected on, so their neighbours' counts and shares take in part of that weight.", "The empty d shell of Ca is projected on for the shares, and not for the counts.", "The d shell of Ca is wide enough to take in part of the neighbours' states, so its weight at the Fermi level can be too high."], "values": {"filled_shells": {"Pd 4d": {"electrons_per_atom": 9.3, "centre_eV": -4.29, "lower_mark_eV": -6.0, "upper_mark_eV": -2.3}, "Si 3p": {"electrons_per_atom": 3.0, "centre_eV": -3.7, "lower_mark_eV": -7.7, "upper_mark_eV": -0.7}}, "states_at_the_fermi_level_per_eV_per_atom": 0.3, "mean_states_per_eV_per_atom_in_ranges_from_the_fermi_level": {"−1.5 to 0 eV": 0.4, "−0.3 to 0 eV": 0.32, "0 to 0.3 eV": 0.29, "0 to 1.5 eV": 0.28}, "shares_at_the_fermi_level_percent": {"Si 3p": 51, "Ca 3d": 17, "Pd 4d": 16, "the rest": 16}, "states_at_the_fermi_level_per_eV_per_atom_of_its_element": {"Ca 3d": 0.26, "Pd 4d": 0.16, "Si 3p": 0.31}}, "structure": {"cell": {"a": 10.047, "b": 11.812, "c": 5.805}, "sites": [["Ca", "8j", 0.2347, 0.3714, 0], ["Pd", "4a", 0, 0, 0.25], ["Pd", "8j", 0.1123, 0.6376, 0], ["Si", "4b", 0.5, 0, 0.25], ["Si", "8g", 0, 0.2248, 0.25], ["Si", "8j", 0.15, 0.1133, 0]], "relaxed_in": "r²SCAN", "starting_structure": "a calculated one from the Open Quantum Materials Database"}, "ground_state": {"method": "r²SCAN", "program": "our DFT code", "energy_above_hull_meV_per_atom": 9, "magnetic_order": "none"}, "notes_on_the_results": {"notes": ["Within 1.5 eV of the Fermi level the density of states, per eV and atom and averaged over about 0.1 eV, is highest (0.46) at −0.85 eV. Within 1.5 eV of the Fermi level it is lowest (0.22) at +0.40 eV."]}, "run_times": {"this_property": ["Our DFT code, r²SCAN single point with density of states, 2 runs (20 atoms, 7×7×7 k-mesh, 13×13×13 k-mesh for the density of states): 88 to 94 s each on 16 vCPUs (AMD EPYC).", "Of these, the runs added for the analysis of the shells (methods run: r²SCAN) used 25 vCPU-minutes.", "Of these, the runs added for the analysis of the Fermi level (methods run: r²SCAN) used 23 vCPU-minutes.", "A calculation may also rest on runs that weren't added for it."]}}